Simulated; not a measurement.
{"formula": "Y4Mg5Zr", "space_group": "P4/mmm", "property": "plasma frequency and Fermi velocity", "method": {"name": "r²SCAN", "program": "The DFT code and BoltzTraP2 26.3.1", "known_error": "In our tests on 28 metals, its plasma frequencies missed the measured ones by 13% in the median and were mostly too high, most of all in the magnets Fe and FeSn, at 1.7 and 2.6 times the measured."}, "notes": ["BoltzTraP2 interpolated the bands from 1302 irreducible k-points. The sums over the Fermi surface are at 300 K, without spin–orbit coupling, averaged over magnetic domains. The plasma frequency is Drude's, unscreened. All electrons are taken to have one mean free path λ, which isn't calculated. Correlations that make electrons heavier are left out.", "These are the figures of the magnetic order that is given, and can change much with that order.", "The remaining notes are on the crystal's structure and ground state.", "r²SCAN can give a metal moments that are too large, or that the real one lacks, and can choose the wrong order."], "caution": "The crystal's structure or ground state is in some doubt; see the notes after the results.", "structure": {"cell": {"a": 3.758, "c": 18.806}, "sites": [["Y", "2g", 0, 0, 0.1042], ["Y", "2g", 0, 0, 0.3123], ["Mg", "1c", 0.5, 0.5, 0], ["Mg", "2h", 0.5, 0.5, 0.2079], ["Mg", "2h", 0.5, 0.5, 0.4134], ["Zr", "1b", 0, 0, 0.5]], "relaxed_in": "r²SCAN", "starting_structure": "a calculated one from the Alexandria database"}, "values": {"plasma_frequency_eV": 2.46, "rms_fermi_velocity_1e5_m_per_s": 2.72, "resistivity_times_mean_free_path_1e-16_ohm_m2": 24.4, "lowest_plasma_frequency_eV": 2.36, "highest_plasma_frequency_eV": 2.51, "resistivity_times_mean_free_path_along_best_axis_1e-16_ohm_m2": 23.9, "resistivity_times_mean_free_path_along_worst_axis_1e-16_ohm_m2": 25.4, "spin_polarisation_of_current_percent": 4}, "ground_state": {"method": "r²SCAN", "program": "dft", "energy_above_hull_meV_per_atom": 39, "magnetic_order": "ferrimagnetic", "kind_of_order_is_decided_in_this_method": false}, "notes_on_the_results": {"notes": ["The plasma frequency is 2.51 eV in the ab plane and 2.36 along c, with a root mean square of 2.46.", "The resistivity times λ is 23.9 × 10⁻¹⁶ Ω m² in the ab plane and 25.4 along c, with a harmonic mean of 24.4.", "The mean plasma frequency is 1.77 eV for the majority spin and 1.71 eV for the minority spin, which add in squares. In these sums the two spins have 0.43 and 0.40 states per eV and atom, with root-mean-square velocities of 2.71 and 2.73 × 10⁵ m/s. With one relaxation time, the current's spin polarisation is 4%, in favour of the majority spin.", "The remaining notes are on the crystal's structure and ground state.", "The magnetic order is undecided, since the lowest states are too close to rank with confidence.", "In its magnetic order, a distortion strains the crystal by up to 0.2%, which is averaged out in the structure that is given."]}, "run_times": {"this_property": ["r²SCAN single point with band energies, 11 runs (20 atoms, 400 k-points, spin-polarised): from 97 s (bands at 35 k-points) to 3.9 min (bands at 320 k-points) on 16 vCPUs (AMD EPYC), summing to 30 min.", "BoltzTraP2, band interpolation and Boltzmann transport, 5 runs (20 atoms): from 4 s (29 bands, 35 irreducible k-points) to 13 s (30 bands, 1,302 irreducible k-points) on 4 vCPUs (AMD EPYC), summing to 31 s.", "Together these used 8.0 vCPU-hours."]}}